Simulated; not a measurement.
{"formula": "CrVO3", "space_group": "P1", "property": "band gap", "method": {"name": "HSE06, without phonons or spin–orbit coupling", "program": "dft", "known_error": "In our tests on 44 magnetic insulators of 3d metals, HSE06 missed the measured gap, mostly an edge of absorption, by 0.7 eV on average, and was usually too wide."}, "notes": ["Whether the gap is direct is judged in the zone of the magnetic cell, which is twice as large as the crystal's primitive cell and folds its bands.", "Excitations within a partly filled d shell can absorb light far below this gap.", "The remaining notes are on the crystal's structure and ground state.", "r²SCAN+U can choose the wrong magnetic order, or give one to a crystal that really has none."], "values": {"band_gap_eV": 2.67, "gap_type": "direct", "least_direct_gap_eV": 2.67, "sizes_of_the_largest_moments_within_atomic_spheres_μB": {"Cr": 2.44, "V": 1.52}}, "structure": {"cell": {"a": 4.992, "b": 5.429, "c": 8.644, "alpha": 105.4, "beta": 90.03, "gamma": 117.37}, "sites": [["Cr", "1a", 0, 0, 0], ["Cr", "1a", 0.0398, 0.0834, 0.3488], ["Cr", "1a", 0.2496, 0.5006, 0.749], ["Cr", "1a", 0.4982, 0.001, 0.5012], ["V", "1a", 0.2964, 0.5931, 0.0989], ["V", "1a", 0.5461, 0.0936, 0.8485], ["V", "1a", 0.7441, 0.4913, 0.2511], ["V", "1a", 0.7931, 0.5924, 0.5994], ["O", "1a", 0.2004, 0.7946, 0.3009], ["O", "1a", 0.2387, 0.7911, 0.9504], ["O", "1a", 0.2486, 0.7935, 0.646], ["O", "1a", 0.2968, 0.2874, 0.2022], ["O", "1a", 0.294, 0.2914, 0.8942], ["O", "1a", 0.3339, 0.2883, 0.5488], ["O", "1a", 0.7022, 0.7882, 0.8007], ["O", "1a", 0.7423, 0.7961, 0.4535], ["O", "1a", 0.7436, 0.7937, 0.1457], ["O", "1a", 0.7968, 0.2893, 0.3964], ["O", "1a", 0.8019, 0.294, 0.7007], ["O", "1a", 0.8389, 0.289, 0.0499]], "relaxed_in": "r²SCAN+U (U = 1 eV on Cr and 1 eV on V)", "starting_structure": "a calculated one from the Materials Project"}, "ground_state": {"method": "r²SCAN+U", "program": "dft", "energy_above_hull_meV_per_atom": 5, "band_gap_eV": 1.15, "magnetic_order": "antiferromagnetic"}, "run_times": {"this_property": ["HSE06 single point with band energies (40 atoms, 24 k-points, bands at 4 k-points, spin-polarised): 1.8 min on 32 vCPUs (AMD EPYC)."]}}